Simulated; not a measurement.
{"formula": "Mn3FeO8", "space_group": "R-3m", "property": "magnetic ground state among collinear orders", "method": {"name": "r²SCAN+U+rVV10 (U = 1.7 eV on Mn and 2.5 eV on Fe)", "program": "dft", "known_error": "On oxides and halides with a U in our tests, it told rightly whether a magnet has a net moment or is an antiferromagnet in 158 of 184, missed measured ordered moments by 0.3 μB on average, and gave an order to 10 of 11 that really have none. Its competing phases and elements may have used any of our builds. Put on one zero, their energies agreed within 0.13 meV per atom in nine of ten, but about one magnetic run in fifty ended in another state."}, "notes": ["The moments are spins alone, and a site's is that within a sphere whose radius is about 0.4 of its atom's shortest bond.", "A label such as O1 counts that element's sites, in the structure's order.", "In our tests on oxides, the gap in r²SCAN with a U missed measured ones by 0.5 eV on average, and was about as often too wide as too narrow."], "caution": "Some of these results are doubtful; see the notes after them.", "structure": {"cell": {"a": 5.709, "c": 13.243}, "sites": [["Mn", "9d", 0.5, 0, 0.5], ["Fe", "3b", 0, 0, 0.5], ["O", "6c", 0, 0, 0.238], ["O", "18h", 0.1675, 0.8325, 0.0951]], "relaxed_in": "r²SCAN+U+rVV10 (U = 1.7 eV on Mn and 2.5 eV on Fe)", "starting_structure": "a calculated one from the Alexandria database"}, "values": {"magnetic_order": "ferromagnetic", "kind_of_order_is_decided_in_this_method": false, "net_moment_μB_per_formula_unit": 11.0, "magnetisation_T": 1.03, "site_moments_μB": {"Mn": 2.69, "Fe": 2.0, "O1": -0.04, "O2": -0.06}, "list_of_orders": [{"order": "parallel spins", "energy_meV_per_magnetic_atom": 0}, {"order": "spins opposed in none of the Mn–Mn pairs at 2.85 Å, none of the Fe–Mn pairs at 2.85 Å and all of the Mn–Mn pairs at 4.71 Å", "energy_meV_per_magnetic_atom": 0.0}, {"order": "spins opposed in 1/3 of the Mn–Mn pairs at 2.85 Å, 1/3 of the Fe–Mn pairs at 2.85 Å and 2/3 of the Mn–Mn pairs at 4.71 Å", "energy_meV_per_magnetic_atom": 7.5}, {"order": "Fe opposed to Mn (spins opposed in none of the Mn–Mn pairs at 2.85 Å, all of the Fe–Mn pairs at 2.85 Å and none of the Mn–Mn pairs at 4.71 Å)", "energy_meV_per_magnetic_atom": 12.3}]}, "ground_state": {"method": "r²SCAN+U+rVV10", "program": "dft", "energy_above_hull_meV_per_atom": 147}, "notes_on_the_results": {"notes": ["By their coarse meshes of k-points, the list's energies can be several meV off.", "Another structure of this formula, one from the Materials Project in space group P6_3mc, lies 32 meV per atom below the crystal.", "The magnetic order is undecided, since the lowest states are too close to rank with confidence. One of them has opposed spins and no net moment, and the values are for another.", "This is the lowest state found from 21 collinear starts. The list's distances and energies, per Mn or Fe atom, are from rougher runs with fewer k-points, on the structure relaxed from parallel spins. With the two compared states relaxed and with the full k-points, the best other state lies within 0.1 meV per Mn or Fe atom of it. The gap depends on the order: in r²SCAN+U+rVV10 and on the same k-points, another state, with opposed spins and no net moment, has a gap that is 0.23 eV wider. The list leaves out further states, from +11.4 up.", "The electrons with a U may settle in several states, and this is the lowest that a search found in this cell. The orbitals with a U have less symmetry than the starting structure, and the atoms were free to follow."]}}